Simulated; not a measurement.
{"formula": "Rb2NaTaSe4", "space_group": "Fddd", "property": "relaxed structure and formation energy", "method": {"name": "r²SCAN+rVV10", "program": "dft", "known_error": "On compounds with a large volume per atom in our tests, it missed measured formation enthalpies by 0.06 eV per atom and volumes by 1.7% on average. Its competing phases and elements may have used any of our builds. Put on one zero, their energies agreed within 0.13 meV per atom in nine of ten, but about one magnetic run in fifty ended in another state."}, "notes": ["A learned potential took the relaxation's first steps, and DFT finished it. No distortion of lower symmetry was looked for, except any that an order of spins or orbitals brings, so the crystal may be unstable against one.", "The values with spin–orbit coupling rest on a further run, with no atom moved. All the others leave it out.", "The hull is built from a list of measured and predicted phases of these elements, in the same method. Most of those were relaxed by a learned potential and then loosely by DFT, which in a few left the potential's cell as it was.", "In our tests the cohesive energies of 22 transition metals missed by 0.4 eV per atom on average, and a compound carries its elements' errors in proportion.", "The formation energy is relative to bcc Rb, bcc Na, bcc Ta and trigonal Se.", "Our list of phases has no other structure of this formula, so none was compared.", "The gap in r²SCAN+rVV10 is typically 20 to 30% too narrow, by our tests."], "structure": {"origin_choice": 2, "cell": {"a": 6.521, "b": 13.638, "c": 24.881}, "sites": [["Rb", "16g", 0.125, 0.125, 0.3043], ["Na", "8a", 0.125, 0.125, 0.125], ["Ta", "8b", 0.125, 0.125, 0.625], ["Se", "32h", 0.0836, 0.2705, 0.8195]], "relaxed_in": "r²SCAN+rVV10", "before_relaxation": {"source": "a calculated one from the Alexandria database", "space_group": "Fddd", "origin_choice": 2, "cell": {"a": 6.653, "b": 14.143, "c": 25.809}, "sites": [["Rb", "16g", 0.125, 0.125, 0.3085], ["Na", "8a", 0.125, 0.125, 0.125], ["Ta", "8b", 0.125, 0.125, 0.625], ["Se", "32h", 0.0801, 0.2731, 0.8209]]}}, "values": {"formation_energy_eV_per_atom": -1.189, "energy_above_hull_meV_per_atom": 98, "cohesive_energy_eV_per_atom": 3.93, "band_gap_eV": 2.32, "gap_is_direct": false, "least_direct_gap_eV": 2.34, "density_g_per_cm3": 4.15, "volume_Å3_per_atom": 34.58, "magnetic_order": "none", "formation_energy_with_spin_orbit_eV_per_atom": -1.189, "band_gap_with_spin_orbit_eV": 2.3, "least_direct_gap_with_spin_orbit_eV": 2.32, "dimensions_of_bonding": 3, "is_polar": false, "nearest_neighbours_Å": {"Ta–Se": 2.4, "Na–Se": 2.75, "Rb–Se": 3.61}, "neighbours": {"Rb": "8 Se at 3.61 to 4.07 Å [2 more Se at 4.86 Å]", "Na": "4 Se at 2.75 Å [NaSe₄ tetrahedron, angles 92 to 120°]", "Ta": "4 Se at 2.40 Å [TaSe₄ tetrahedron]", "Se": "1 Ta at 2.40 Å, 1 Na at 2.75 Å and 4 Rb at 3.61 to 4.07 Å"}, "shortest_distances_of_other_pairs_Å": {"Na–Ta": 3.26}, "lowest_mixture_of_other_formulas": [{"formula": "Rb3TaSe4", "space_group": "Pnma", "share_of_atoms": 0.667, "formation_energy_eV_per_atom": -1.35, "structure_is_by_analogy": true}, {"formula": "Na3TaSe4", "space_group": "Fdd2", "share_of_atoms": 0.333, "formation_energy_eV_per_atom": -1.162, "structure_is_by_analogy": true}], "energy_above_that_mixture_meV_per_atom": 98}, "notes_on_the_results": {"notes": ["Through its 4 Se, Na shares edges with 2 Ta. Through its 4 Se, Ta shares edges with 2 Na. That count leaves out Rb.", "The relaxed crystal is itself among the listed phases, one from Alexandria.", "No moments survive from a start with parallel spins.", "The band gap is indirect, from the zone-boundary point k = (0, 0, 1) to Γ. At their nearest, the two edges' k-points lie 0.25 Å⁻¹ apart. The least direct gap lies at Γ. Here k is in the reciprocal axes of the conventional cell."]}, "run_times": {"relaxation_and_ground_state": ["The learned potential PET-MAD, first guess at the structure, which DFT may not use (16 atoms): 14 s on 4 vCPUs (AMD EPYC).", "r²SCAN+rVV10 single point, 3 runs (16 atoms): from 7 s (12 k-points) to 29 s (80 k-points) on 4 vCPUs, summing to 58 s.", "r²SCAN+rVV10 relaxation (16 atoms, 20 k-points, 7 steps): 18 s on 16 vCPUs (Intel Xeon).", "r²SCAN+rVV10 single point with band energies, 2 runs (16 atoms, 20 k-points): 7 s (bands at 19 k-points) and 12 s (bands at 32 k-points) on 16 vCPUs (AMD EPYC).", "r²SCAN+rVV10 single point with band energies (16 atoms, 20 k-points, bands at 6 k-points): 9 s on 4 vCPUs (AMD EPYC 9R45).", "r²SCAN+rVV10+SOC single point with band energies (16 atoms, 12 k-points, bands at 9 k-points): 25 s on 16 vCPUs (AMD EPYC).", "Together these used 22 vCPU-minutes."]}}